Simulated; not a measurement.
{"formula": "ZnCoGe2O6", "space_group": "P-1", "property": "Bader charges", "method": {"name": "r²SCAN+U (U = 2.3 eV on Co), with Bader's analysis of the density", "program": "our DFT code", "known_error": "In our tests on over 100 crystals, our DFT code's and VASP's mean charges of an element differed by 0.01 e in the median, and by about 0.3 e at most, in perchlorates, where our DFT code's match a calculation with all the electrons."}, "notes": ["A Bader charge is not an oxidation state: in a salt it's usually smaller, and in an alloy it also counts how the atoms share the space.", "Our own script averages the atoms' charges, and gives any maximum of the density on a bond between two like atoms of a non-metal or metalloid to those atoms.", "The remaining notes are on the crystal's structure and ground state.", "In our tests on oxides, the gap in r²SCAN with a U missed measured ones by 0.5 eV on average, and was about as often too wide as too narrow.", "r²SCAN+U can choose the wrong magnetic order, or give one to a crystal that really has none.", "With a U, an order of the d orbitals can distort a crystal far more than it really does."], "values": {"mean_charges_e": {"Zn": 1.41, "Co": 1.45, "Ge": 2.45, "O": -1.29}, "mean_basin_volumes_Å3": {"Zn": 9.1, "Co": 9.0, "Ge": 7.8, "O": 13.0}}, "structure": {"cell": {"a": 5.188, "b": 6.65, "c": 6.651, "alpha": 85.64, "beta": 81.08, "gamma": 80.69}, "sites": [["Zn", "2i", 0.2494, 0.264, 0.233], ["Co", "2i", 0.251, 0.9089, 0.5937], ["Ge", "2i", 0.2192, 0.7914, 0.1063], ["Ge", "2i", 0.2798, 0.3939, 0.707], ["O", "2i", 0.0829, 0.2928, 0.9261], ["O", "2i", 0.1114, 0.6276, 0.6393], ["O", "2i", 0.1356, 0.9724, 0.2916], ["O", "2i", 0.3643, 0.2063, 0.5279], ["O", "2i", 0.3862, 0.8597, 0.8732], ["O", "2i", 0.4184, 0.573, 0.2082]], "relaxed_in": "r²SCAN+U (U = 2.3 eV on Co)", "starting_structure": "a calculated one from the Materials Project"}, "ground_state": {"method": "r²SCAN+U", "program": "our DFT code", "energy_above_hull_meV_per_atom": 38, "magnetic_order": "antiferromagnetic"}, "notes_on_the_results": {"notes": ["The remaining notes are on the crystal's structure and ground state.", "The crystal's structure is within 0.1 Å of space group C2/c.", "The crystal's relaxation began in space group C2/c with 20 atoms in the primitive cell, and didn't keep that symmetry."]}, "run_times": {"this_property": ["Our DFT code, r²SCAN+U single point with Bader charges (40 atoms, 96 k-points, spin-polarised): 2.1 min on 16 vCPUs (AMD EPYC)."]}}